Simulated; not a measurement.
{"formula": "Ta", "space_group": "P4_2/mnm", "property": "barrier to an atom's migration", "of": {"atom": "Ta", "mechanism": "vacancy", "path": "the easiest that leads in all three directions"}, "method": {"name": "r²SCAN in a supercell, on paths from nudged elastic bands in the learned potential PET-MAD", "program": "The DFT code, with UPET 0.3.1 and ASE 3.30 for the paths", "known_error": "For vacancies in eight pure metals in our tests, plain r²SCAN missed measured barriers by 0.12 eV on average."}, "notes": ["The barrier is the least energy, above the lowest form of one isolated vacancy, at which the hops that were found join into one network in three directions. The energy to make the vacancy, its binding to other defects, and zero-point motion are left out.", "The supercell has 60 atoms and repeats every 10.6 Å, with the crystal's lattice held. The vacancy is neutral, since the crystal is a metal.", "The potential's own values come from structures that the learned potential PET-MAD relaxed and DFT didn't. The potential was trained on r²SCAN.", "An element's sites are numbered in the order in which the structure lists them.", "Fixed settings of the search for hops, unless a run says otherwise: BFGS relaxes the defect's forms to 0.015 eV/Å or for 150 steps, whichever comes first. A band starts with 5 to 9 images between its ends, and has springs of 1 eV/Å² and the improved tangent. FIRE moves it to 0.3 eV/Å or for 25 steps, and then, with its top image climbing and looser limits for the others, to 0.04 eV/Å or for 80 steps. A band that passes a resting place is split there. A top image that hasn't settled is then moved on its own, by BFGS. A hop is given up if its ends relax to other places, if over 0.12 eV/Å is left on its top image, or if an atom jumps over 2.2 Å between images. In a larger cell BFGS relaxes each form and saddle to 0.01 eV/Å or for 110 steps, with a saddle kept from moving along its band. Any band still running 120 minutes into the search is stopped, and so is any relaxation at 180 minutes.", "Fixed settings of DFT's correction of a hop: it takes up to 10 quasi-Newton steps, which start from the potential's force constants and move no atom over 0.2 Å. They end once the next is predicted to change the energy by under 0.02 eV, or 0.06 after the last that is allowed, and that change is added. A saddle whose first forces reach 0.15 eV/Å (rms) is also tested by a step off it, if any step is left.", "The values leave out spin–orbit coupling."], "caution": "Some of these results are doubtful; see the notes after them.", "structure": {"cell": {"a": 10.214, "c": 5.302}, "sites": [["Ta", "2a", 0, 0, 0], ["Ta", "4f", 0.3948, 0.3948, 0], ["Ta", "8i", 0.0675, 0.7392, 0], ["Ta", "8i", 0.1282, 0.4655, 0], ["Ta", "8j", 0.1811, 0.1811, 0.2508]], "relaxed_in": "r²SCAN", "starting_structure": "a calculated one from the Materials Project"}, "values": {"barrier_in_all_three_directions_eV": 1.32, "hops_calculated_in_DFT": [{"between": "Ta3 and Ta4", "length_Å": 2.9, "saddle_above_the_lowest_form_eV": 0.84}, {"between": "Ta3 and Ta1", "length_Å": 2.75, "direction": "in the ab plane", "saddle_above_the_lowest_form_eV": 0.9}, {"between": "Ta3 and Ta4", "length_Å": 2.89, "direction": "along ⟨110⟩", "saddle_above_the_lowest_form_eV": 1.32}, {"between": "Ta3 and Ta4", "length_Å": 2.86, "direction": "in the ab plane", "saddle_above_the_lowest_form_eV": 1.36}, {"between": "Ta4 and Ta4", "length_Å": 2.71, "direction": "in the ab plane", "saddle_above_the_lowest_form_eV": 1.73}], "energy_above_the_lowest_form_eV": {"Ta3": 0.0, "Ta1": 0.29}, "neighbours_of_the_moving_atom": {"at_the_limiting_saddle": "5 Ta at 2.61 to 2.86 Å", "nearest_other_atom_there": "Ta at 3.25 Å", "nearest_Ta_there_had_they_not_moved": "2.56 to 2.78 Å", "nearest_Ta_when_it_is_on_its_lattice_site": "6 at 2.71 to 2.90 Å"}, "by_the_learned_potential_alone": {"barrier_in_all_three_directions_without_size_correction_eV": 1.42, "energies_along_the_limiting_hop_without_size_correction_eV": [0.07, 0.46, 1.12, 1.42, 1.19, 0.79, 0.46], "limiting_hop_bows_by_Å": 0.1}}, "ground_state": {"method": "r²SCAN", "program": "dft", "energy_above_hull_meV_per_atom": 0, "magnetic_order": "none"}, "notes_on_the_results": {"notes": ["As the potential relaxes it in this supercell, without DFT, the vacancy is lowest at Ta1. It is 0.07 eV higher at Ta3, 0.46 eV higher at Ta4, 0.63 eV higher at Ta5 and 1.40 eV higher at Ta2.", "The barrier isn't corrected for the strain between the defect and its periodic copies, which is often worth 0.1 eV. The potential's correction, from a cell of 240 atoms (17.9 Å), wasn't applied, since the potential is too far from r²SCAN here.", "On the potential's vacancy and saddle, r²SCAN found forces of 0.19 eV/Å (rms). Relaxing them in r²SCAN moved atoms by up to 0.08 Å. That took 1 step for the vacancy and 1 step for the saddle.", "The easiest path, which crosses the crystal along c, takes 0.84 eV, by a calculation that rests partly on structures which only the potential relaxed.", "In the supercell the potential has 0.92 eV for the saddle that limits its own easiest path, and on the same structures, with no atom moved, a second potential, PET-OMat, has 0.86 eV.", "The search follows a limited number of forms and hops, and can miss a lower path. Of 20 candidate hops, 9 were followed to a saddle."]}, "run_times": {"this_property": ["The learned potential PET-MAD, relaxations and nudged elastic bands for a vacancy's hops (59 atoms, at least 9 paths, minima and saddles relaxed again with 239 atoms): 3.2 min on 16 vCPUs (Intel Xeon).", "The learned potential PET-MAD, finite-difference Hessian to precondition DFT's steps, 7 runs (59 atoms): 39 to 55 s each on 4 vCPUs (AMD EPYC), summing to 5.8 min.", "r²SCAN single point, 20 runs (59 atoms, 45 k-points): 29 s to 3.8 min each on 16 vCPUs, summing to 33 min.", "Together these used 10 vCPU-hours."]}}